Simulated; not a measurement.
{"formula": "CsHoZnSe3", "space_group": "Cmcm", "property": "effective masses", "method": {"name": "r²SCAN+rVV10 without spin–orbit coupling or phonons, as the bare bands' conductivity masses, averaged over each edge's carriers at 300 K", "program": "Our DFT code and BoltzTraP2 26.3.1", "known_error": "We have no test with 4f electrons in the core, and in our tests against HSE06 with spin–orbit coupling, r²SCAN's mean masses were 8% off for the electrons of 12 semiconductors and 13% off for the holes of nine, which were mostly too light."}, "notes": ["A carrier's mass is the harmonic mean over directions.", "The distance to the next band is the least at one k-point, among the states within 0.1 eV of the edge.", "Real 4f levels, which are left out, can lie within the gap, and then take the place of a band edge.", "Coordinates of k are in the reciprocal axes of the conventional cell.", "The remaining notes are on the crystal's structure and ground state.", "Ho is calculated as trivalent, with its 4f electrons held in the core, so their moment and levels are left out. Its PAW file is pslibrary's, regenerated with an added f projector that was set by agreement with VASP.", "The gap in r²SCAN+rVV10 is usually too narrow, but the 4f levels that are left out, above all Pr's and Tb's, can really lie inside a wide gap, and make the real one narrower still."], "structure": {"cell": {"a": 4.105, "b": 15.796, "c": 10.836}, "sites": [["Cs", "4c", 0, 0.2588, 0.25], ["Ho", "4a", 0, 0, 0], ["Zn", "4c", 0, 0.5407, 0.25], ["Se", "4c", 0, 0.946, 0.25], ["Se", "8f", 0, 0.3813, 0.5572]], "relaxed_in": "r²SCAN+rVV10", "starting_structure": "a measured one from the Crystallography Open Database"}, "values": {"electron_mass_mₑ": 0.58, "electron_masses_by_direction_mₑ": {"along a": 0.25, "along c": 1.3, "along b": 2.2}, "electron_density_of_states_mass_mₑ": 0.86, "effective_density_of_conduction_states_at_300_K_per_cm3": 2e+19, "conduction_bottom_at": "zone-boundary point k = (0, 1, 0)", "distance_to_the_next_conduction_band_eV": 0.26, "hole_mass_mₑ": 0.65, "hole_masses_by_direction_mₑ": {"along a": 0.26, "along c": 2.0, "along b": 4.5}, "hole_density_of_states_mass_mₑ": 1.1, "effective_density_of_valence_states_at_300_K_per_cm3": 3.1e+19, "valence_top_at": "Γ", "distance_to_the_next_valence_band_eV": 0.08}, "ground_state": {"method": "r²SCAN+rVV10", "program": "our DFT code", "energy_above_hull_meV_per_atom": 0, "magnetic_order_without_4f_moments": "none"}, "run_times": {"this_property": ["Our DFT code, r²SCAN+rVV10 single point with band energies, 6 runs (12 atoms, 48 k-points): from 9 s (bands at 34 k-points) to 21 s (bands at 320 k-points) on 16 vCPUs (AMD EPYC), summing to 92 s.", "BoltzTraP2, band interpolation and Boltzmann transport (12 atoms, 6 bands, 649 irreducible k-points): 10 s on 4 vCPUs (AMD EPYC).", "Together these used 25 vCPU-minutes."]}}